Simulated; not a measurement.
{"material": "amorphous Si₀.₉P₀.₁O₂.₀₅ on GaN", "family": "amorphous insulators on GaN and silicon carbide", "design": {"channel": "GaN", "host": "Si", "guest": "P", "share": 0.1, "nitrogen": 0}, "what": "one periodic stack of amorphous Si₀.₉P₀.₁O₂.₀₅ and GaN(0001), with two interfaces", "formula": "Ga120H18N120O91P4Si36", "method": "Quenched from the melt with the learned potential PET-MAD, and partly relaxed in r²SCAN with the channel's inner planes held. The barriers use this stack's line-up, HSE06 edges for the channel, and dielectric-dependent PBE0 edges for the vibrating glass. The channel is two mirrored halves, whose backs are capped with hydrogen and face each other across a gap.", "check_against_measurements": {"summary": "Barriers for holes were compared with 18 photoemission values from three groups, mostly of simple oxides on GaN. A change of insulator within one group's values was 0.63 eV off, against 1.03 eV for predicting no change, but among the metal oxides alone it was hardly better than predicting no change. Barriers for electrons failed the same check (1.6 eV off, no better than no change), and oxynitrides, the interface's own dipole and the other properties are unchecked.", "properties": {"barrier for holes": {"bar": "missed, with an error in a change of 0.63 eV, where 0.5 was allowed and predicting no change gives 1.03", "least_change_taken_as_resolved": "0.65 eV"}}, "failed": {"barrier for electrons": "an error in a change of 1.63 eV, against a bar of 0.50 and 1.60 for predicting no change"}}, "known_limit": "Against 12 measured cases on GaN and SiC, ten of this method's conduction edges were within about 0.8 eV, as often high as low. MgO's was about 3 eV too low, and that of an oxide of Al and Ti 1.5 eV too high. So a change in the barrier for electrons between insulators was no better than predicting none.", "caveats": ["By our own rule, a cell is partly crystallised if its cations' strongest Bragg peak is over half a perfect crystal's. Glassy ones have 0.15 to 0.4 of it, and some lie between.", "The hybrid's gaps of these glasses can miss those of real films by about 2 eV either way. Silica's is 9.9 eV against a measured 8.9 (Afanas'ev and Stesmans, 2000), and MgO's barriers on GaN are 2.3 eV for holes and 0.1 for electrons, against a measured 1.2 and 2.8 (Supardan and colleagues, 2019)."], "against_photoemission": "This very pair wasn't compared. In the check's SiO₂ on GaN, the barrier for holes is within 0.1 eV of the median of 2 series of measurements (whose values span 1.2 eV). This design may miss by another amount.", "quench_ps": 13.8, "partly_crystallised": false, "strongest_bragg_peak_of_the_cations": 0.235, "barriers_ev": {"electrons": 3.951, "holes": 2.613}, "r2scan_gap_at_one_k_point_ev": 2.375, "largest_force_left_ev_angstrom": 0.037, "structure_from_learned_potential": {"lattice_angstrom": [[9.567, 5.524, 0.0], [-9.567, 5.524, 0.0], [0.0, 0.0, 46.624]], "sites_fractional": [["Ga", 0.0026, 0.5086, 0.5983], ["Ga", 0.1669, 0.8204, 0.6047], ["Ga", 0.9981, 0.0, 0.6093], ["Ga", 0.1633, 0.3312, 0.6032], ["Ga", 0.3387, 0.686, 0.6025], ["Ga", 0.3142, 0.1451, 0.6021], ["Ga", 0.5021, 0.4936, 0.598], ["Ga", 0.673, 0.8313, 0.6038], ["Ga", 0.4997, 0.009, 0.5984], ["Ga", 0.6533, 0.3235, 0.6015], ["Ga", 0.8314, 0.6542, 0.5989], ["Ga", 0.828, 0.1679, 0.6025], ["N", 0.1737, 0.6666, 0.5852], ["N", 0.3233, 0.9881, 0.5865], ["N", 0.157, 0.1628, 0.5889], ["N", 0.3367, 0.5075, 0.5924], ["N", 0.5109, 0.8403, 0.5891], ["N", 0.4821, 0.3187, 0.5879], ["N", 0.667, 0.661, 0.5876], ["N", 0.8345, 0.0011, 0.5899], ["N", 0.6705, 0.171, 0.5847], ["N", 0.8282, 0.4909, 0.586], ["N", 0.9982, 0.8302, 0.5919], ["N", 0.9995, 0.3364, 0.5894], ["Ga", 0.1681, 0.6681, 0.5448], ["Ga", 0.3315, 0.9983, 0.5456], ["Ga", 0.1644, 0.165, 0.5472], ["Ga", 0.3323, 0.501, 0.5468], ["Ga", 0.5023, 0.8345, 0.5465], ["Ga", 0.4976, 0.3298, 0.5458], ["Ga", 0.6674, 0.6673, 0.5454], ["Ga", 0.8345, 0.0007, 0.5477], ["Ga", 0.6682, 0.1677, 0.5447], ["Ga", 0.8324, 0.4984, 0.545], ["Ga", 0.0015, 0.8353, 0.5479], ["Ga", 0.9991, 0.3328, 0.5467], ["N", 0.0, 0.5, 0.5323], ["N", 0.1667, 0.8333, 0.5323], ["N", 0.0, 0.0, 0.5323], ["N", 0.1667, 0.3333, 0.5323], ["N", 0.3333, 0.6667, 0.5323], ["N", 0.3333, 0.1667, 0.5323], ["N", 0.5, 0.5, 0.5323], ["N", 0.6667, 0.8333, 0.5323], ["N", 0.5, 0.0, 0.5323], ["N", 0.6667, 0.3333, 0.5323], ["N", 0.8333, 0.6667, 0.5323], ["N", 0.8333, 0.1667, 0.5323], ["Ga", 0.0, 0.5, 0.4904], ["Ga", 0.1667, 0.8333, 0.4904], ["Ga", 0.0, 0.0, 0.4904], ["Ga", 0.1667, 0.3333, 0.4904], ["Ga", 0.3333, 0.6667, 0.4904], ["Ga", 0.3333, 0.1667, 0.4904], ["Ga", 0.5, 0.5, 0.4904], ["Ga", 0.6667, 0.8333, 0.4904], ["Ga", 0.5, 0.0, 0.4904], ["Ga", 0.6667, 0.3333, 0.4904], ["Ga", 0.8333, 0.6667, 0.4904], ["Ga", 0.8333, 0.1667, 0.4904], ["N", 0.1667, 0.6667, 0.4766], ["N", 0.3333, 1.0, 0.4766], ["N", 0.1667, 0.1667, 0.4766], ["N", 0.3333, 0.5, 0.4766], ["N", 0.5, 0.8333, 0.4766], ["N", 0.5, 0.3333, 0.4766], ["N", 0.6667, 0.6667, 0.4766], ["N", 0.8333, 1.0, 0.4766], ["N", 0.6667, 0.1667, 0.4766], ["N", 0.8333, 0.5, 0.4766], ["N", 0.0, 0.8333, 0.4766], ["N", 1.0, 0.3333, 0.4766], ["Ga", 0.1667, 0.6667, 0.4347], ["Ga", 0.3333, 1.0, 0.4347], ["Ga", 0.1667, 0.1667, 0.4347], ["Ga", 0.3333, 0.5, 0.4347], ["Ga", 0.5, 0.8333, 0.4347], ["Ga", 0.5, 0.3333, 0.4347], ["Ga", 0.6667, 0.6667, 0.4347], ["Ga", 0.8333, 1.0, 0.4347], ["Ga", 0.6667, 0.1667, 0.4347], ["Ga", 0.8333, 0.5, 0.4347], ["Ga", 0.0, 0.8333, 0.4347], ["Ga", 1.0, 0.3333, 0.4347], ["N", 0.0, 0.5, 0.4209], ["N", 0.1667, 0.8333, 0.4209], ["N", 0.0, 0.0, 0.4209], ["N", 0.1667, 0.3333, 0.4209], ["N", 0.3333, 0.6667, 0.4209], ["N", 0.3333, 0.1667, 0.4209], ["N", 0.5, 0.5, 0.4209], ["N", 0.6667, 0.8333, 0.4209], ["N", 0.5, 0.0, 0.4209], ["N", 0.6667, 0.3333, 0.4209], ["N", 0.8333, 0.6667, 0.4209], ["N", 0.8333, 0.1667, 0.4209], ["Ga", 0.0, 0.5, 0.379], ["Ga", 0.1667, 0.8333, 0.379], ["Ga", 0.0, 0.0, 0.379], ["Ga", 0.1667, 0.3333, 0.379], ["Ga", 0.3333, 0.6667, 0.379], ["Ga", 0.3333, 0.1667, 0.379], ["Ga", 0.5, 0.5, 0.379], ["Ga", 0.6667, 0.8333, 0.379], ["Ga", 0.5, 0.0, 0.379], ["Ga", 0.6667, 0.3333, 0.379], ["Ga", 0.8333, 0.6667, 0.379], ["Ga", 0.8333, 0.1667, 0.379], ["N", 0.1667, 0.6667, 0.3652], ["N", 0.3333, 1.0, 0.3652], ["N", 0.1667, 0.1667, 0.3652], ["N", 0.3333, 0.5, 0.3652], ["N", 0.5, 0.8333, 0.3652], ["N", 0.5, 0.3333, 0.3652], ["N", 0.6667, 0.6667, 0.3652], ["N", 0.8333, 1.0, 0.3652], ["N", 0.6667, 0.1667, 0.3652], ["N", 0.8333, 0.5, 0.3652], ["N", 0.0, 0.8333, 0.3652], ["N", 1.0, 0.3333, 0.3652], ["H", 0.3333, 1.0, 0.3434], ["H", 0.1667, 0.1667, 0.3434], ["H", 0.3333, 0.5, 0.3434], ["H", 0.5, 0.8333, 0.3434], ["H", 0.6667, 0.6667, 0.3434], ["H", 0.6667, 0.1667, 0.3434], ["H", 0.8333, 0.5, 0.3434], ["H", 0.0, 0.8333, 0.3434], ["H", 1.0, 0.3333, 0.3434], ["Ga", 0.0001, 0.5002, 0.0009], ["Ga", 0.1731, 0.8411, 0.9983], ["Ga", 0.003, 0.0011, 0.0016], ["Ga", 0.1699, 0.3335, 0.0053], ["Ga", 0.3389, 0.6739, 0.0053], ["Ga", 0.3361, 0.1759, 0.9999], ["Ga", 0.513, 0.5039, 0.9962], ["Ga", 0.6702, 0.836, 0.9975], ["Ga", 0.5146, 0.0188, 0.9964], ["Ga", 0.6734, 0.342, 0.0004], ["Ga", 0.8398, 0.6721, 0.0001], ["Ga", 0.8365, 0.1659, 0.0031], ["N", 0.1705, 0.6715, 0.013], ["N", 0.3412, 0.0084, 0.0114], ["N", 0.1675, 0.1687, 0.0156], ["N", 0.3404, 0.5043, 0.0111], ["N", 0.5043, 0.8436, 0.0123], ["N", 0.5037, 0.3385, 0.0141], ["N", 0.6697, 0.6708, 0.0132], ["N", 0.834, 0.9955, 0.0149], ["N", 0.674, 0.1767, 0.0151], ["N", 0.8407, 0.5078, 0.015], ["N", 0.0097, 0.8367, 0.0148], ["N", 0.0054, 0.3354, 0.0151], ["Ga", 0.1656, 0.6678, 0.0558], ["Ga", 0.335, 0.0013, 0.0543], ["Ga", 0.1666, 0.1653, 0.0568], ["Ga", 0.3361, 0.5004, 0.056], ["Ga", 0.5035, 0.8377, 0.0552], ["Ga", 0.501, 0.3344, 0.0553], ["Ga", 0.6674, 0.6675, 0.0547], ["Ga", 0.833, 0.9981, 0.056], ["Ga", 0.6667, 0.1681, 0.0559], ["Ga", 0.8335, 0.5011, 0.0559], ["Ga", 0.0011, 0.833, 0.0558], ["Ga", 0.9995, 0.3333, 0.0567], ["N", 0.0, 0.5, 0.0694], ["N", 0.1667, 0.8333, 0.0694], ["N", 0.0, 0.0, 0.0694], ["N", 0.1667, 0.3333, 0.0694], ["N", 0.3333, 0.6667, 0.0694], ["N", 0.3333, 0.1667, 0.0694], ["N", 0.5, 0.5, 0.0694], ["N", 0.6667, 0.8333, 0.0694], ["N", 0.5, 0.0, 0.0694], ["N", 0.6667, 0.3333, 0.0694], ["N", 0.8333, 0.6667, 0.0694], ["N", 0.8333, 0.1667, 0.0694], ["Ga", 0.0, 0.5, 0.1114], ["Ga", 0.1667, 0.8333, 0.1114], ["Ga", 0.0, 0.0, 0.1114], ["Ga", 0.1667, 0.3333, 0.1114], ["Ga", 0.3333, 0.6667, 0.1114], ["Ga", 0.3333, 0.1667, 0.1114], ["Ga", 0.5, 0.5, 0.1114], ["Ga", 0.6667, 0.8333, 0.1114], ["Ga", 0.5, 0.0, 0.1114], ["Ga", 0.6667, 0.3333, 0.1114], ["Ga", 0.8333, 0.6667, 0.1114], ["Ga", 0.8333, 0.1667, 0.1114], ["N", 0.1667, 0.6667, 0.1251], ["N", 0.3333, 1.0, 0.1251], ["N", 0.1667, 0.1667, 0.1251], ["N", 0.3333, 0.5, 0.1251], ["N", 0.5, 0.8333, 0.1251], ["N", 0.5, 0.3333, 0.1251], ["N", 0.6667, 0.6667, 0.1251], ["N", 0.8333, 1.0, 0.1251], ["N", 0.6667, 0.1667, 0.1251], ["N", 0.8333, 0.5, 0.1251], ["N", 0.0, 0.8333, 0.1251], ["N", 1.0, 0.3333, 0.1251], ["Ga", 0.1667, 0.6667, 0.1671], ["Ga", 0.3333, 1.0, 0.1671], ["Ga", 0.1667, 0.1667, 0.1671], ["Ga", 0.3333, 0.5, 0.1671], ["Ga", 0.5, 0.8333, 0.1671], ["Ga", 0.5, 0.3333, 0.1671], ["Ga", 0.6667, 0.6667, 0.1671], ["Ga", 0.8333, 1.0, 0.1671], ["Ga", 0.6667, 0.1667, 0.1671], ["Ga", 0.8333, 0.5, 0.1671], ["Ga", 0.0, 0.8333, 0.1671], ["Ga", 1.0, 0.3333, 0.1671], ["N", 0.0, 0.5, 0.1808], ["N", 0.1667, 0.8333, 0.1808], ["N", 0.0, 0.0, 0.1808], ["N", 0.1667, 0.3333, 0.1808], ["N", 0.3333, 0.6667, 0.1808], ["N", 0.3333, 0.1667, 0.1808], ["N", 0.5, 0.5, 0.1808], ["N", 0.6667, 0.8333, 0.1808], ["N", 0.5, 0.0, 0.1808], ["N", 0.6667, 0.3333, 0.1808], ["N", 0.8333, 0.6667, 0.1808], ["N", 0.8333, 0.1667, 0.1808], ["Ga", 0.0, 0.5, 0.2228], ["Ga", 0.1667, 0.8333, 0.2228], ["Ga", 0.0, 0.0, 0.2228], ["Ga", 0.1667, 0.3333, 0.2228], ["Ga", 0.3333, 0.6667, 0.2228], ["Ga", 0.3333, 0.1667, 0.2228], ["Ga", 0.5, 0.5, 0.2228], ["Ga", 0.6667, 0.8333, 0.2228], ["Ga", 0.5, 0.0, 0.2228], ["Ga", 0.6667, 0.3333, 0.2228], ["Ga", 0.8333, 0.6667, 0.2228], ["Ga", 0.8333, 0.1667, 0.2228], ["N", 0.1667, 0.6667, 0.2365], ["N", 0.3333, 1.0, 0.2365], ["N", 0.1667, 0.1667, 0.2365], ["N", 0.3333, 0.5, 0.2365], ["N", 0.5, 0.8333, 0.2365], ["N", 0.5, 0.3333, 0.2365], ["N", 0.6667, 0.6667, 0.2365], ["N", 0.8333, 1.0, 0.2365], ["N", 0.6667, 0.1667, 0.2365], ["N", 0.8333, 0.5, 0.2365], ["N", 0.0, 0.8333, 0.2365], ["N", 1.0, 0.3333, 0.2365], ["H", 0.3333, 1.0, 0.2584], ["H", 0.1667, 0.1667, 0.2584], ["H", 0.3333, 0.5, 0.2584], ["H", 0.5, 0.8333, 0.2584], ["H", 0.6667, 0.6667, 0.2584], ["H", 0.6667, 0.1667, 0.2584], ["H", 0.8333, 0.5, 0.2584], ["H", 0.0, 0.8333, 0.2584], ["H", 1.0, 0.3333, 0.2584], ["O", 0.4036, 0.3258, 0.7225], ["O", 0.6122, 0.341, 0.8247], ["O", 0.0503, 0.8523, 0.9217], ["Si", 0.1689, 0.4691, 0.753], ["Si", 0.6862, 0.8694, 0.9277], ["Si", 0.7313, 0.5096, 0.8808], ["Si", 0.1138, 0.2706, 0.9039], ["O", 0.2962, 0.0519, 0.9264], ["O", 0.0193, 0.847, 0.7221], ["O", 0.0759, 0.7013, 0.6848], ["Si", 0.5364, 0.8823, 0.7662], ["Si", 0.6073, 0.4872, 0.8282], ["O", 0.9633, 0.0531, 0.725], ["P", 0.4986, 0.2895, 0.7422], ["O", 0.844, 0.5824, 0.7145], ["O", 0.3259, 0.8057, 0.6339], ["O", 0.8006, 0.0048, 0.8457], ["Si", 0.6339, 0.139, 0.6538], ["Si", 0.77, 0.579, 0.7443], ["O", 0.6251, 0.4351, 0.7504], ["O", 0.9961, 0.2264, 0.8366], ["O", 0.505, 0.7851, 0.7961], ["O", 0.5911, 0.0462, 0.772], ["O", 0.2467, 0.2544, 0.9112], ["O", 0.232, 0.0423, 0.8062], ["Si", 0.2569, 0.1571, 0.7824], ["O", 0.698, 0.3994, 0.9637], ["O", 0.8763, 0.624, 0.8651], ["O", 0.8347, 0.878, 0.9238], ["O", 0.5333, 0.1896, 0.7299], ["O", 0.2047, 0.0367, 0.6348], ["O", 0.3335, 0.6194, 0.8993], ["Si", 0.9019, 0.6415, 0.8304], ["O", 0.7846, 0.1847, 0.64], ["P", 0.4065, 0.7192, 0.8228], ["Si", 0.1467, 0.3711, 0.6707], ["O", 0.4997, 0.3089, 0.9235], ["O", 0.8643, 0.7146, 0.9624], ["O", 0.0422, 0.5141, 0.9097], ["O", 0.0219, 0.2722, 0.6928], ["O", 0.8282, 0.1339, 0.9657], ["O", 0.5211, 0.1293, 0.6293], ["Si", 0.1704, 0.5446, 0.8885], ["Si", 0.9709, 0.394, 0.9344], ["O", 0.7943, 0.3268, 0.7758], ["Si", 0.4199, 0.3712, 0.6884], ["O", 0.2124, 0.8421, 0.9588], ["O", 0.0843, 0.3049, 0.7465], ["O", 0.6257, 0.8198, 0.9597], ["Si", 0.6199, 0.4453, 0.9409], ["Si", 0.4695, 0.7424, 0.8831], ["P", 0.6326, 0.2499, 0.8489], ["O", 0.3158, 0.4995, 0.7674], ["O", 0.0285, 0.6338, 0.6299], ["O", 0.1683, 0.0727, 0.6941], ["O", 0.8729, 0.7477, 0.6712], ["O", 0.689, 0.0136, 0.9197], ["O", 0.7319, 0.7011, 0.742], ["O", 0.8182, 0.1756, 0.7353], ["O", 0.4998, 0.6709, 0.7175], ["Si", 0.8021, 0.8449, 0.6629], ["Si", 0.6645, 0.7793, 0.7244], ["O", 0.5675, 0.0873, 0.9597], ["O", 0.2443, 0.8251, 0.9056], ["Si", 0.9377, 0.8568, 0.9443], ["O", 0.2179, 0.5632, 0.7244], ["O", 0.8563, 0.4763, 0.6679], ["O", 0.0288, 0.9941, 0.9637], ["Si", 0.2833, 0.8252, 0.8685], ["O", 0.0701, 0.5061, 0.7725], ["Si", 0.1378, 0.9457, 0.8327], ["O", 0.3238, 0.9739, 0.6757], ["Si", 0.8331, 0.1431, 0.8261], ["Si", 0.3381, 0.2151, 0.932], ["Si", 0.9204, 0.4839, 0.7832], ["O", 0.3073, 0.4248, 0.6835], ["O", 0.5986, 0.7641, 0.9016], ["O", 0.7408, 0.2144, 0.8348], ["O", 0.6629, 0.4425, 0.6322], ["O", 0.5463, 0.5202, 0.9578], ["O", 0.1473, 0.3915, 0.8801], ["Si", 0.9676, 0.2006, 0.7239], ["Si", 0.3693, 0.7005, 0.7189], ["O", 0.7426, 0.8561, 0.6948], ["O", 0.1713, 0.0782, 0.7537], ["O", 0.444, 0.8716, 0.8778], ["O", 0.5021, 0.1294, 0.8577], ["O", 0.0602, 0.3105, 0.9328], ["O", 0.9316, 0.5218, 0.817], ["Si", 0.2657, 0.0773, 0.6675], ["O", 0.6015, 0.5069, 0.8627], ["O", 0.2275, 0.9264, 0.8574], ["O", 0.4922, 0.7102, 0.8485], ["O", 0.8816, 0.5928, 0.7682], ["O", 0.3984, 0.8061, 0.7462], ["O", 0.2334, 0.2778, 0.7981], ["O", 0.0548, 0.0169, 0.8463], ["O", 0.3008, 0.5585, 0.8175], ["O", 0.4195, 0.2453, 0.7716], ["Si", 0.3893, 0.8788, 0.6656], ["O", 0.7186, 0.3572, 0.8732], ["O", 0.0246, 0.7927, 0.8209], ["O", 0.6369, 0.2559, 0.6749], ["O", 0.338, 0.8043, 0.8286], ["O", 0.1742, 0.6542, 0.8651], ["O", 0.5596, 0.9793, 0.6658], ["O", 0.1402, 0.2943, 0.6413], ["Si", 0.7156, 0.1321, 0.9433], ["O", 0.5903, 0.4679, 0.6833], ["Si", 0.3317, 0.4474, 0.7988], ["Si", 0.9675, 0.0887, 0.8562], ["Si", 0.6883, 0.4162, 0.6657], ["O", 0.8059, 0.2861, 0.9278], ["O", 0.9948, 0.1258, 0.8896], ["Si", 0.755, 0.1686, 0.7673], ["O", 0.1167, 0.4997, 0.6632], ["O", 0.6636, 0.8839, 0.7487], ["O", 0.6703, 0.7712, 0.6409], ["O", 0.3559, 0.7597, 0.6887], ["O", 0.7257, 0.5364, 0.9143], ["O", 0.3122, 0.2348, 0.9651], ["O", 0.4844, 0.4835, 0.8094], ["O", 0.0084, 0.4805, 0.9634], ["P", 0.2024, 0.8923, 0.9285], ["Si", 0.9536, 0.725, 0.698], ["O", 0.925, 0.9787, 0.6464], ["Si", 0.0857, 0.0144, 0.7241], ["Si", 0.0215, 0.5733, 0.6622], ["O", 0.7535, 0.6149, 0.8168], ["O", 0.3799, 0.2433, 0.6662], ["O", 0.8308, 0.1235, 0.7918]]}, "structure_after_r2scan": {"lattice_angstrom": [[9.567, 5.524, 0.0], [-9.567, 5.524, 0.0], [0.0, 0.0, 46.624]], "sites_fractional": [["Ga", 0.0005, 0.5074, 0.5986], ["Ga", 0.1677, 0.8226, 0.6047], ["Ga", 0.997, 0.9981, 0.6092], ["Ga", 0.1618, 0.3298, 0.6031], ["Ga", 0.3363, 0.6846, 0.6023], ["Ga", 0.3139, 0.1444, 0.6021], ["Ga", 0.5012, 0.4939, 0.5984], ["Ga", 0.6712, 0.8305, 0.6036], ["Ga", 0.4987, 0.0081, 0.5982], ["Ga", 0.6524, 0.3235, 0.6014], ["Ga", 0.8312, 0.6537, 0.5994], ["Ga", 0.8267, 0.1663, 0.6026], ["N", 0.1711, 0.6663, 0.5854], ["N", 0.3233, 0.9887, 0.5862], ["N", 0.1568, 0.1621, 0.5889], ["N", 0.3351, 0.5065, 0.5921], ["N", 0.5088, 0.8394, 0.589], ["N", 0.4817, 0.3191, 0.588], ["N", 0.6668, 0.6607, 0.5877], ["N", 0.8335, 0.0002, 0.5898], ["N", 0.6698, 0.1707, 0.5847], ["N", 0.827, 0.4907, 0.586], ["N", 0.9979, 0.8293, 0.5918], ["N", 0.998, 0.3354, 0.5894], ["Ga", 0.1677, 0.668, 0.545], ["Ga", 0.3314, 0.9984, 0.5455], ["Ga", 0.1643, 0.1649, 0.5472], ["Ga", 0.3321, 0.5009, 0.5469], ["Ga", 0.502, 0.8345, 0.5465], ["Ga", 0.4974, 0.3299, 0.5459], ["Ga", 0.6675, 0.6672, 0.5455], ["Ga", 0.8344, 0.0007, 0.5477], ["Ga", 0.6683, 0.1679, 0.5447], ["Ga", 0.8323, 0.4985, 0.545], ["Ga", 0.0013, 0.835, 0.5479], ["Ga", 0.9988, 0.3329, 0.5468], ["N", 0.0, 0.5, 0.5323], ["N", 0.1667, 0.8333, 0.5323], ["N", 0.0, 0.0, 0.5323], ["N", 0.1667, 0.3333, 0.5323], ["N", 0.3333, 0.6667, 0.5323], ["N", 0.3333, 0.1667, 0.5323], ["N", 0.5, 0.5, 0.5323], ["N", 0.6667, 0.8333, 0.5323], ["N", 0.5, 0.0, 0.5323], ["N", 0.6667, 0.3333, 0.5323], ["N", 0.8333, 0.6667, 0.5323], ["N", 0.8333, 0.1667, 0.5323], ["Ga", 0.0, 0.5, 0.4904], ["Ga", 0.1667, 0.8333, 0.4904], ["Ga", 0.0, 0.0, 0.4904], ["Ga", 0.1667, 0.3333, 0.4904], ["Ga", 0.3333, 0.6667, 0.4904], ["Ga", 0.3333, 0.1667, 0.4904], ["Ga", 0.5, 0.5, 0.4904], ["Ga", 0.6667, 0.8333, 0.4904], ["Ga", 0.5, 0.0, 0.4904], ["Ga", 0.6667, 0.3333, 0.4904], ["Ga", 0.8333, 0.6667, 0.4904], ["Ga", 0.8333, 0.1667, 0.4904], ["N", 0.1667, 0.6667, 0.4766], ["N", 0.3333, 1.0, 0.4766], ["N", 0.1667, 0.1667, 0.4766], ["N", 0.3333, 0.5, 0.4766], ["N", 0.5, 0.8333, 0.4766], ["N", 0.5, 0.3333, 0.4766], ["N", 0.6667, 0.6667, 0.4766], ["N", 0.8333, 1.0, 0.4766], ["N", 0.6667, 0.1667, 0.4766], ["N", 0.8333, 0.5, 0.4766], ["N", 0.0, 0.8333, 0.4766], ["N", 1.0, 0.3333, 0.4766], ["Ga", 0.1667, 0.6667, 0.4347], ["Ga", 0.3333, 1.0, 0.4347], ["Ga", 0.1667, 0.1667, 0.4347], ["Ga", 0.3333, 0.5, 0.4347], ["Ga", 0.5, 0.8333, 0.4347], ["Ga", 0.5, 0.3333, 0.4347], ["Ga", 0.6667, 0.6667, 0.4347], ["Ga", 0.8333, 1.0, 0.4347], ["Ga", 0.6667, 0.1667, 0.4347], ["Ga", 0.8333, 0.5, 0.4347], ["Ga", 0.0, 0.8333, 0.4347], ["Ga", 1.0, 0.3333, 0.4347], ["N", 0.0, 0.5, 0.4209], ["N", 0.1667, 0.8333, 0.4209], ["N", 0.0, 0.0, 0.4209], ["N", 0.1667, 0.3333, 0.4209], ["N", 0.3333, 0.6667, 0.4209], ["N", 0.3333, 0.1667, 0.4209], ["N", 0.5, 0.5, 0.4209], ["N", 0.6667, 0.8333, 0.4209], ["N", 0.5, 0.0, 0.4209], ["N", 0.6667, 0.3333, 0.4209], ["N", 0.8333, 0.6667, 0.4209], ["N", 0.8333, 0.1667, 0.4209], ["Ga", 0.0, 0.5, 0.379], ["Ga", 0.1667, 0.8333, 0.379], ["Ga", 0.0, 0.0, 0.379], ["Ga", 0.1667, 0.3333, 0.379], ["Ga", 0.3333, 0.6667, 0.379], ["Ga", 0.3333, 0.1667, 0.379], ["Ga", 0.5, 0.5, 0.379], ["Ga", 0.6667, 0.8333, 0.379], ["Ga", 0.5, 0.0, 0.379], ["Ga", 0.6667, 0.3333, 0.379], ["Ga", 0.8333, 0.6667, 0.379], ["Ga", 0.8333, 0.1667, 0.379], ["N", 0.1667, 0.6667, 0.3652], ["N", 0.3333, 1.0, 0.3652], ["N", 0.1667, 0.1667, 0.3652], ["N", 0.3333, 0.5, 0.3652], ["N", 0.5, 0.8333, 0.3652], ["N", 0.5, 0.3333, 0.3652], ["N", 0.6667, 0.6667, 0.3652], ["N", 0.8333, 1.0, 0.3652], ["N", 0.6667, 0.1667, 0.3652], ["N", 0.8333, 0.5, 0.3652], ["N", 0.0, 0.8333, 0.3652], ["N", 1.0, 0.3333, 0.3652], ["H", 0.3333, 1.0, 0.3434], ["H", 0.1667, 0.1667, 0.3434], ["H", 0.3333, 0.5, 0.3434], ["H", 0.5, 0.8333, 0.3434], ["H", 0.6667, 0.6667, 0.3434], ["H", 0.6667, 0.1667, 0.3434], ["H", 0.8333, 0.5, 0.3434], ["H", 0.0, 0.8333, 0.3434], ["H", 1.0, 0.3333, 0.3434], ["Ga", 0.9978, 0.4976, 0.0003], ["Ga", 0.1713, 0.8388, 0.9981], ["Ga", 0.001, 0.9999, 0.0013], ["Ga", 0.1679, 0.3323, 0.0049], ["Ga", 0.3378, 0.673, 0.0047], ["Ga", 0.3345, 0.1733, 0.9999], ["Ga", 0.5112, 0.5029, 0.9961], ["Ga", 0.6678, 0.8348, 0.9974], ["Ga", 0.5118, 0.0168, 0.9968], ["Ga", 0.6707, 0.3408, 1.0], ["Ga", 0.8384, 0.672, 0.9999], ["Ga", 0.834, 0.164, 0.0027], ["N", 0.1683, 0.6691, 0.0126], ["N", 0.3387, 0.0056, 0.0116], ["N", 0.1662, 0.1675, 0.0153], ["N", 0.339, 0.5032, 0.0111], ["N", 0.503, 0.8425, 0.0125], ["N", 0.5013, 0.3371, 0.0139], ["N", 0.6681, 0.6697, 0.0131], ["N", 0.8324, 0.9946, 0.0148], ["N", 0.6722, 0.176, 0.0149], ["N", 0.8387, 0.5066, 0.0144], ["N", 0.0085, 0.8359, 0.0145], ["N", 0.0032, 0.3335, 0.0149], ["Ga", 0.1652, 0.6675, 0.0555], ["Ga", 0.3345, 0.0008, 0.0543], ["Ga", 0.1663, 0.1652, 0.0566], ["Ga", 0.336, 0.5003, 0.0558], ["Ga", 0.5031, 0.8374, 0.0552], ["Ga", 0.5007, 0.3341, 0.0551], ["Ga", 0.6671, 0.6673, 0.0546], ["Ga", 0.8328, 0.998, 0.0558], ["Ga", 0.6666, 0.1682, 0.0558], ["Ga", 0.8332, 0.5009, 0.0555], ["Ga", 0.0009, 0.833, 0.0556], ["Ga", 0.9992, 0.3331, 0.0565], ["N", 0.0, 0.5, 0.0694], ["N", 0.1667, 0.8333, 0.0694], ["N", 0.0, 0.0, 0.0694], ["N", 0.1667, 0.3333, 0.0694], ["N", 0.3333, 0.6667, 0.0694], ["N", 0.3333, 0.1667, 0.0694], ["N", 0.5, 0.5, 0.0694], ["N", 0.6667, 0.8333, 0.0694], ["N", 0.5, 0.0, 0.0694], ["N", 0.6667, 0.3333, 0.0694], ["N", 0.8333, 0.6667, 0.0694], ["N", 0.8333, 0.1667, 0.0694], ["Ga", 0.0, 0.5, 0.1114], ["Ga", 0.1667, 0.8333, 0.1114], ["Ga", 0.0, 0.0, 0.1114], ["Ga", 0.1667, 0.3333, 0.1114], ["Ga", 0.3333, 0.6667, 0.1114], ["Ga", 0.3333, 0.1667, 0.1114], ["Ga", 0.5, 0.5, 0.1114], ["Ga", 0.6667, 0.8333, 0.1114], ["Ga", 0.5, 0.0, 0.1114], ["Ga", 0.6667, 0.3333, 0.1114], ["Ga", 0.8333, 0.6667, 0.1114], ["Ga", 0.8333, 0.1667, 0.1114], ["N", 0.1667, 0.6667, 0.1251], ["N", 0.3333, 1.0, 0.1251], ["N", 0.1667, 0.1667, 0.1251], ["N", 0.3333, 0.5, 0.1251], ["N", 0.5, 0.8333, 0.1251], ["N", 0.5, 0.3333, 0.1251], ["N", 0.6667, 0.6667, 0.1251], ["N", 0.8333, 1.0, 0.1251], ["N", 0.6667, 0.1667, 0.1251], ["N", 0.8333, 0.5, 0.1251], ["N", 0.0, 0.8333, 0.1251], ["N", 1.0, 0.3333, 0.1251], ["Ga", 0.1667, 0.6667, 0.1671], ["Ga", 0.3333, 1.0, 0.1671], ["Ga", 0.1667, 0.1667, 0.1671], ["Ga", 0.3333, 0.5, 0.1671], ["Ga", 0.5, 0.8333, 0.1671], ["Ga", 0.5, 0.3333, 0.1671], ["Ga", 0.6667, 0.6667, 0.1671], ["Ga", 0.8333, 1.0, 0.1671], ["Ga", 0.6667, 0.1667, 0.1671], ["Ga", 0.8333, 0.5, 0.1671], ["Ga", 0.0, 0.8333, 0.1671], ["Ga", 1.0, 0.3333, 0.1671], ["N", 0.0, 0.5, 0.1808], ["N", 0.1667, 0.8333, 0.1808], ["N", 0.0, 0.0, 0.1808], ["N", 0.1667, 0.3333, 0.1808], ["N", 0.3333, 0.6667, 0.1808], ["N", 0.3333, 0.1667, 0.1808], ["N", 0.5, 0.5, 0.1808], ["N", 0.6667, 0.8333, 0.1808], ["N", 0.5, 0.0, 0.1808], ["N", 0.6667, 0.3333, 0.1808], ["N", 0.8333, 0.6667, 0.1808], ["N", 0.8333, 0.1667, 0.1808], ["Ga", 0.0, 0.5, 0.2228], ["Ga", 0.1667, 0.8333, 0.2228], ["Ga", 0.0, 0.0, 0.2228], ["Ga", 0.1667, 0.3333, 0.2228], ["Ga", 0.3333, 0.6667, 0.2228], ["Ga", 0.3333, 0.1667, 0.2228], ["Ga", 0.5, 0.5, 0.2228], ["Ga", 0.6667, 0.8333, 0.2228], ["Ga", 0.5, 0.0, 0.2228], ["Ga", 0.6667, 0.3333, 0.2228], ["Ga", 0.8333, 0.6667, 0.2228], ["Ga", 0.8333, 0.1667, 0.2228], ["N", 0.1667, 0.6667, 0.2365], ["N", 0.3333, 1.0, 0.2365], ["N", 0.1667, 0.1667, 0.2365], ["N", 0.3333, 0.5, 0.2365], ["N", 0.5, 0.8333, 0.2365], ["N", 0.5, 0.3333, 0.2365], ["N", 0.6667, 0.6667, 0.2365], ["N", 0.8333, 1.0, 0.2365], ["N", 0.6667, 0.1667, 0.2365], ["N", 0.8333, 0.5, 0.2365], ["N", 0.0, 0.8333, 0.2365], ["N", 1.0, 0.3333, 0.2365], ["H", 0.3333, 1.0, 0.2584], ["H", 0.1667, 0.1667, 0.2584], ["H", 0.3333, 0.5, 0.2584], ["H", 0.5, 0.8333, 0.2584], ["H", 0.6667, 0.6667, 0.2584], ["H", 0.6667, 0.1667, 0.2584], ["H", 0.8333, 0.5, 0.2584], ["H", 0.0, 0.8333, 0.2584], ["H", 1.0, 0.3333, 0.2584], ["O", 0.3962, 0.3159, 0.7223], ["O", 0.6007, 0.335, 0.8232], ["O", 0.042, 0.8512, 0.9211], ["Si", 0.1594, 0.4655, 0.7525], ["Si", 0.6752, 0.8605, 0.9274], ["Si", 0.7176, 0.4987, 0.88], ["Si", 0.1005, 0.2553, 0.9034], ["O", 0.2939, 0.038, 0.9239], ["O", 0.0074, 0.8414, 0.7217], ["O", 0.065, 0.6936, 0.6855], ["Si", 0.5261, 0.8804, 0.7658], ["Si", 0.5958, 0.4808, 0.8274], ["O", 0.9542, 0.0491, 0.7248], ["P", 0.4963, 0.2911, 0.7429], ["O", 0.8279, 0.5769, 0.7142], ["O", 0.3198, 0.8054, 0.6336], ["O", 0.7913, 0.9993, 0.8429], ["Si", 0.6282, 0.1343, 0.6537], ["Si", 0.7602, 0.5796, 0.7446], ["O", 0.6111, 0.4416, 0.7519], ["O", 0.9849, 0.2241, 0.8355], ["O", 0.492, 0.7816, 0.7955], ["O", 0.5807, 0.0444, 0.7713], ["O", 0.2273, 0.2292, 0.9107], ["O", 0.2231, 0.0344, 0.8058], ["Si", 0.2477, 0.1496, 0.7821], ["O", 0.6858, 0.3883, 0.9627], ["O", 0.8628, 0.6136, 0.8643], ["O", 0.8234, 0.869, 0.923], ["O", 0.5496, 0.2052, 0.7309], ["O", 0.1997, 0.0302, 0.6345], ["O", 0.3229, 0.6088, 0.8987], ["Si", 0.8896, 0.6355, 0.8298], ["O", 0.7784, 0.1789, 0.6399], ["P", 0.3943, 0.7132, 0.8223], ["Si", 0.1412, 0.3664, 0.6706], ["O", 0.4873, 0.3002, 0.9221], ["O", 0.8574, 0.7095, 0.9619], ["O", 0.0314, 0.4995, 0.9087], ["O", 0.0149, 0.2661, 0.6922], ["O", 0.8175, 0.1258, 0.9656], ["O", 0.5168, 0.1261, 0.6291], ["Si", 0.16, 0.5307, 0.8877], ["Si", 0.961, 0.3821, 0.9338], ["O", 0.7865, 0.3272, 0.774], ["Si", 0.413, 0.3644, 0.6884], ["O", 0.2004, 0.8344, 0.9582], ["O", 0.0727, 0.3014, 0.746], ["O", 0.6181, 0.8114, 0.9597], ["Si", 0.6072, 0.4343, 0.9401], ["Si", 0.4574, 0.7346, 0.8827], ["P", 0.6182, 0.241, 0.847], ["O", 0.3058, 0.4933, 0.7667], ["O", 0.0205, 0.6261, 0.6305], ["O", 0.1589, 0.0664, 0.6938], ["O", 0.8643, 0.7426, 0.6707], ["O", 0.6774, 0.0044, 0.9196], ["O", 0.7272, 0.7049, 0.7422], ["O", 0.8069, 0.1719, 0.7337], ["O", 0.4927, 0.6686, 0.7173], ["Si", 0.7956, 0.8421, 0.6628], ["Si", 0.6571, 0.7791, 0.7242], ["O", 0.558, 0.0793, 0.9597], ["O", 0.2225, 0.803, 0.9051], ["Si", 0.9281, 0.8519, 0.9438], ["O", 0.2105, 0.5591, 0.7238], ["O", 0.85, 0.4667, 0.669], ["O", 0.0149, 0.9896, 0.9631], ["Si", 0.2664, 0.8101, 0.8677], ["O", 0.0627, 0.5058, 0.7717], ["Si", 0.1266, 0.9396, 0.8324], ["O", 0.3167, 0.9694, 0.676], ["Si", 0.8229, 0.1396, 0.8242], ["Si", 0.3272, 0.1981, 0.9307], ["Si", 0.9125, 0.4826, 0.7823], ["O", 0.3012, 0.4191, 0.6837], ["O", 0.5864, 0.7566, 0.9012], ["O", 0.7272, 0.2071, 0.8328], ["O", 0.6618, 0.4389, 0.6327], ["O", 0.5347, 0.5091, 0.9575], ["O", 0.1416, 0.3789, 0.8797], ["Si", 0.9577, 0.1963, 0.7234], ["Si", 0.3614, 0.697, 0.7186], ["O", 0.7359, 0.8538, 0.6946], ["O", 0.1619, 0.0713, 0.7533], ["O", 0.4277, 0.8614, 0.8777], ["O", 0.4867, 0.1197, 0.8551], ["O", 0.049, 0.2973, 0.9323], ["O", 0.9219, 0.5182, 0.8162], ["Si", 0.2573, 0.0713, 0.6675], ["O", 0.5889, 0.4981, 0.8619], ["O", 0.2102, 0.9122, 0.8573], ["O", 0.4814, 0.7053, 0.8478], ["O", 0.8754, 0.5933, 0.7674], ["O", 0.3891, 0.8039, 0.7454], ["O", 0.224, 0.2711, 0.7973], ["O", 0.0493, 0.0182, 0.8452], ["O", 0.2902, 0.5527, 0.8167], ["O", 0.4108, 0.2353, 0.7713], ["Si", 0.3825, 0.8753, 0.6655], ["O", 0.7027, 0.3454, 0.8719], ["O", 0.0095, 0.7885, 0.8205], ["O", 0.629, 0.2487, 0.6751], ["O", 0.3234, 0.7957, 0.8283], ["O", 0.1615, 0.6384, 0.8639], ["O", 0.5524, 0.9747, 0.6657], ["O", 0.1365, 0.2916, 0.641], ["Si", 0.7049, 0.1236, 0.9431], ["O", 0.5827, 0.4611, 0.6832], ["Si", 0.3208, 0.4411, 0.7982], ["Si", 0.956, 0.0845, 0.8545], ["Si", 0.6826, 0.4097, 0.6662], ["O", 0.7958, 0.2761, 0.9271], ["O", 0.9764, 0.1161, 0.8883], ["Si", 0.744, 0.1678, 0.7656], ["O", 0.112, 0.4955, 0.6634], ["O", 0.6538, 0.8832, 0.7484], ["O", 0.6637, 0.7707, 0.6408], ["O", 0.3481, 0.7542, 0.688], ["O", 0.713, 0.5252, 0.9135], ["O", 0.3037, 0.2135, 0.9641], ["O", 0.4735, 0.478, 0.8086], ["O", 0.9992, 0.4683, 0.9629], ["P", 0.191, 0.8805, 0.9276], ["Si", 0.942, 0.7184, 0.698], ["O", 0.9203, 0.9742, 0.6461], ["Si", 0.0754, 0.0089, 0.7239], ["Si", 0.0141, 0.5663, 0.6627], ["O", 0.7417, 0.6085, 0.8159], ["O", 0.3716, 0.2371, 0.6659], ["O", 0.8234, 0.1246, 0.7898]]}, "definitions": "The barrier for holes is the channel's valence edge less the insulator's, and that for electrons is the insulator's conduction edge less the channel's. By our own rule, the glass's valence edge passes over one filled level for every 20 anions, which in oxides usually puts it 0.2 to 0.7 eV under the highest, and with nitrogen can put it further. Its conduction edge passes over up to as many empty levels that are spread over fewer than ten atoms.", "run_times": ["r²SCAN and HSE06 on the channel's crystal (4 atoms): 11 s on 16 vCPUs (Intel Xeon).", "melt, quench and vibrations of the glass with PET-MAD, 6 runs (116 atoms): 1,612 to 3,331 s each on 4 vCPUs (AMD EPYC, Intel Xeon).", "r²SCAN relaxation of the glass in the DFT code, 6 runs (116 atoms): 200 to 483 s each on 16 vCPUs (AMD EPYC).", "levels of the glass in the DFT code, once with HSE06 and twice with dielectric-dependent PBE0, 6 runs (116 atoms): 255 to 432 s each on 16 vCPUs (AMD EPYC, Intel Xeon).", "melt and quench of the insulator on the channel with PET-MAD, 10 runs (299 atoms): 1,452 to 3,161 s each on 16 vCPUs (AMD EPYC).", "r²SCAN relaxation of the stack in the DFT code, 10 runs (389 atoms): 347 to 1,696 s each on 16 vCPUs (AMD EPYC, Intel Xeon)."]}